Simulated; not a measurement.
{"formula": "Ba2CaRe2N6", "space_group": "C2/m", "property": "orbital make-up of the electronic states", "method": {"name": "r²SCAN, with Löwdin's projections of the states", "program": "our DFT code", "known_error": "In our tests on 61 crystals, our DFT code and VASP agreed within 0.05 eV on a centre and 1 point on a share nine times in ten, but another choice of orbitals often changes a share by 10 to 60% of itself, and typically moves a centre by 0.1 eV, or by 0.3 for an early metal's d and 0.7 for a metal's p."}, "notes": ["Our DFT code projects the states on free atoms' orbitals, made orthogonal by Löwdin's method, and our own script averages over energy, so counts and shares are approximate.", "A shell's centre is the mean energy of the middle 80% of its filled states, over all its element's atoms, and its marks are the means around their 10% and 90% points. Its count includes its share of the bonds, so a formally empty shell has one too.", "What a shell has below the lowest energy that is counted, as in the 2s bands of N, O and F, is left out, so its count can be short.", "Energies are from the valence-band top, and states are counted down to −12 eV, or −17 for Ba 5p. A shell may have gaps between its marks, so its centre is a mean and needn't be a level. Weight in a distant band can pull a mark far out, and the centre too.", "The shares of the highest filled and the lowest empty state are means over any states that are degenerate with them. Those within 0.3 eV can differ, since a flatter band nearby can outweigh that state.", "The rest of the states lies in shells that aren't named, such as most elements' outer s, or in no orbital, as between the atoms. Most metals' empty p shells aren't projected on, so their neighbours' counts and shares take in part of that weight.", "The empty d shells of Ba and Ca are projected on for the shares, and not for the counts.", "The d shells of Ba and Ca are wide enough to take in part of the neighbours' states, so their weight in the filled states can be too high.", "These states are calculated without spin–orbit coupling, which would split Ba 5p and Re 5d.", "The remaining notes are on the crystal's structure and ground state.", "The gap in r²SCAN is typically 20 to 30% too narrow, by our tests."], "structure": {"cell": {"a": 10.776, "b": 6.174, "c": 7.231, "beta": 122.06}, "sites": [["Ba", "4i", 0.2123, 0, 0.6974], ["Ca", "2a", 0, 0, 0], ["Re", "4i", 0.4646, 0, 0.2953], ["N", "4i", 0.2706, 0, 0.1375], ["N", "8j", 0.0513, 0.2617, 0.2814]], "relaxed_in": "r²SCAN", "starting_structure": "a calculated one from the Alexandria database"}, "values": {"filled_shells": {"Ba 5p": {"electrons_per_atom": 6.0, "centre_eV": -11.68, "lower_mark_eV": -12.7, "upper_mark_eV": -11.4}, "Re 5d": {"electrons_per_atom": 4.7, "centre_eV": -3.57, "lower_mark_eV": -4.3, "upper_mark_eV": -2.5}, "N 2p": {"electrons_per_atom": 4.2, "centre_eV": -1.98, "lower_mark_eV": -4.0, "upper_mark_eV": -0.3}}, "shares_within_0.3_eV_of_the_valence_band_top_percent": {"N 2p": 92, "Ba 5d": 3, "Ca 3d": 1, "Re 5d": 1, "the rest": 3}, "shares_within_0.3_eV_of_the_conduction_band_bottom_percent": {"N 2p": 43, "Re 5d": 36, "Ba 5d": 9, "Ca 3d": 7, "the rest": 6}, "shares_of_the_highest_filled_state_percent": {"N 2p": 96, "Ba 5d": 1, "the rest": 2}, "shares_of_the_lowest_empty_state_percent": {"N 2p": 39, "Re 5d": 36, "Ca 3d": 10, "Ba 5d": 9, "the rest": 7}}, "ground_state": {"method": "r²SCAN", "program": "our DFT code", "energy_above_hull_meV_per_atom": 0, "magnetic_order": "none"}, "notes_on_the_results": {"notes": ["The highest energy at which Ba 5p holds most of the states is −11.27 eV, and the next band begins 6.80 eV above that."]}, "run_times": {"this_property": ["Our DFT code, r²SCAN single point with density of states, 2 runs (11 atoms, 5×5×5 k-mesh, 11×11×11 k-mesh for the density of states): 42 to 44 s each on 16 vCPUs (Intel Xeon).", "Of these, the runs added for the analysis of the shells (methods run: r²SCAN) used 12 vCPU-minutes.", "Of these, the runs added for the analysis of the band edges (methods run: r²SCAN) used 11 vCPU-minutes.", "A calculation may also rest on runs that weren't added for it."]}}